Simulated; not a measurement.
{"formula": "In2MoO6", "space_group": "P4_2/mnm", "property": "point defect", "of": {"defect": "Mo on In's site"}, "method": {"name": "r²SCAN supercell at one k-point, searched from several starting structures in PBEsol, corrected for its size, and set against HSE06's band edges", "program": "VASP 6.6.1, with our DFT code for the band edges and the permittivity, and pydefect 0.10.1 for the correction"}, "notes": ["Charges from +3 to +1 were calculated, in a supercell of 72 atoms whose images lie 9.6 Å apart. There, at one mean-value k-point, away from Γ, VASP relaxed ten defect structures with PBEsol, and then, with r²SCAN, the best at each charge that the defect held. A relaxation stops, often at its first step in the second functional, once it is predicted to gain under 4 meV more in the first or 8 meV in the second, and that gain is counted. One that runs out of steps may have up to 50 meV left. The size correction (after Kumagai and Oba) uses a static permittivity of 38 to 40 by axis.", "Where Mo has a partly filled d or f shell, its levels are less sure, since r²SCAN misplaces such a shell.", "Only the nearest neighbours are listed, so longer bonds may be left out.", "The remaining notes are on the crystal's structure and ground state.", "The gap in r²SCAN is typically 20 to 30% too narrow, by our tests."], "caution": "Some of these results are doubtful; see the notes after them.", "structure": {"cell": {"a": 4.815, "c": 9.549}, "sites": [["In", "4e", 0, 0, 0.3354], ["Mo", "2a", 0, 0, 0], ["O", "4f", 0.2827, 0.2827, 0], ["O", "8j", 0.3118, 0.3118, 0.3505]], "relaxed_in": "r²SCAN", "starting_structure": "a calculated one from the Alexandria database"}, "values": {"host_band_gap_eV": 2.32, "stable_charges": [3, 2, 1], "further_charges_may_be_stable": true, "transition_levels": [{"charges": "+3/+2", "above_valence_band_eV": 1.83, "below_conduction_band_eV": 0.49, "kind": "electron localised at the defect"}, {"charges": "+2/+1", "above_valence_band_eV": null, "below_conduction_band_eV": null}], "formation_energy_with_fermi_level_at_valence_band_top_eV": {"+3": -7.72, "+2": -5.89, "+1": null}, "formation_energy_with_fermi_level_in_mid_gap_eV": -4.25, "growth_for_these_energies": {"favours_the_defect": "most", "chemical_potentials_from_elements_at_0_K_eV": {"Mo": -2.0, "In": -1.38}, "in_equilibrium_with": ["the phases into which the crystal would decompose, in its place", "solid In₂O₃ from the Materials Project", "solid In₂Mo₃O₁₂ from the Materials Project", "solid MoO₂ from the Materials Project"]}, "opposite_growth": {"chemical_potentials_from_elements_at_0_K_eV": {"Mo": -5.2, "In": -2.98}, "in_equilibrium_with": ["the phases into which the crystal would decompose, in its place", "O₂ gas at 1000 K and 1 bar", "solid In₂O₃ from the Materials Project", "solid In₂Mo₃O₁₂ from the Materials Project"], "adds_to_formation_energy_eV": 1.6}, "unpaired_electrons": {"+3": 0, "+2": 1}, "capture_of_a_carrier": {"charge_before": 2, "captures": "hole", "zero_phonon_line_eV": 1.83, "relaxation_energy_eV": 0.72, "mean_phonon_energy_meV": 69, "huang_rhys_factor": 10.4, "classical_barrier_to_nonradiative_capture_eV": 0.43, "emission_peak_if_radiative_eV": 1.11, "emission_width_at_300_K_eV": 0.56}}, "ground_state": {"method": "r²SCAN", "program": "our DFT code", "energy_above_hull_meV_per_atom": 79, "magnetic_order": "none"}, "notes_on_the_results": {"notes": ["Its formation energy is below zero at every Fermi level, so either the crystal takes up this defect in bulk, or a competing phase that would limit it isn't listed.", "Aligned by the mean electrostatic potential, HSE06's valence-band top lies 0.74 eV below r²SCAN's, and its conduction-band bottom 0.24 eV above r²SCAN's, whose gap is 1.33 eV with the supercell's settings. Unless it is said below, a deep level stays put while those edges move, so its depth changes by that edge's shift.", "At the level (+3/+2) the electron is localised on a single Mo (one with 6 O neighbours). Its energy is taken from the orbital that it fills, in the distorted cell with that orbital empty, since r²SCAN would spread it out, and moves with the conduction-band bottom from r²SCAN to HSE06. The level (+2/+1) isn't given: a further electron may well be held like the one before it, but this method can't show how deeply. It isn't known whether the defect can turn negative.", "At a charge of +3, it has 6 O at 1.83 to 2.21 Å, where In had 6 O at 2.13 to 2.19 Å. At a charge of +2 the defect has the localised electron. 71% of its orbital is on one Mo. The Mo's 6 bonds to O, of 1.83 to 2.16 Å, lengthen by between 0.00 and 0.09 Å.", "These energies put the crystal 79 meV per atom above its competing phases of other formulas, so it is taken as level with them, which narrows the chemical potentials' range or fixes them.", "At a charge of +2 the defect can capture a hole from the valence-band top, which frees 1.83 eV. The atoms then move, by 1.8 amu^½ Å in mass-weighted distance, and give 0.72 eV to phonons, so the emission peaks at 1.11 eV. Of that relaxation, 0.29 eV is the correction for the cell's size, mostly for the ions' polarisation beyond it. The motion and its forces are only those within the cell. By the forces that set off that motion, the phonons' mean energy is 69 meV, and so the Huang–Rhys factor is 10. That makes the band 0.53 eV wide at half its height in the cold, and 0.56 eV at 300 K. The two states' parabolas cross 0.43 eV up, which is the classical barrier to capture without light. Any error in HSE06's gap passes into these energies. Stiff modes rule the phonons' mean energy, so the Huang–Rhys factor is a lower bound. The hole is taken from its band's edge, though by this method it first traps itself in this crystal, by 0.56 eV, which would lower the zero-phonon line by as much. In our tests in GaN, this method's emission peaks were 0.15 to 0.9 eV too low.", "These further numbers aren't settled. A state at a charge of +1 isn't counted, since this method can't put a further, loosely held electron on the same footing as the trapped first one. If it is counted, then by r²SCAN's own states, at +3, +2 and +1, without the trapped one, (+2/+1) lies 0.78 eV inside the conduction band. A carrier in a wide orbital is counted from its band edge there, and moves with it from r²SCAN to HSE06. The energy of so spread an electron depends on the cell. At its one k-point, the perfect crystal's lowest empty level lies 0.35 eV above the conduction-band bottom.", "Whether a charge more negative than +1 is stable isn't known, since that turns on an energy that this method can't give.", "These numbers aren't settled, and are only for information. With the Fermi level at the valence-band top, the formation energy came out at −3.60 eV or less at a charge of +1 and −1.29 eV or less at 0. A bound isn't a run's energy, but that of the next charge with a weakly bound carrier added.", "O₂ is taken as no richer than at 1000 K and 1 bar, and all else is at 0 K. No growth is in equilibrium with so unstable a crystal. Its own atoms' chemical potentials are on average 0.08 eV higher than those that are used, and one element's may be many times that, which would shift the formation energies, but not the levels."], "on_the_method": {"known_error": "This sort of defect wasn't checked systematically, but donors' levels deeper than 0.1 eV were 0.4 eV from measured ones on average, and anion vacancies' 0.6 eV; formation energies were 0.5 eV off for Schottky and Frenkel pairs, nearly all in halides, and a like calculation of neutral oxygen vacancies was 0.8 eV off."}}, "run_times": {"this_property": ["Our DFT code, r²SCAN single point (18 atoms, 75 k-points): 8 s on 4 vCPUs (Intel Xeon 6975P-C).", "Our DFT code, HSE06 single point (18 atoms, 64 k-points): 39 s on 16 vCPUs (AMD EPYC).", "Our DFT code, r²SCAN single point with band energies (18 atoms, 108 k-points, bands at 4 k-points): 12 s on 4 vCPUs (AMD EPYC).", "Our DFT code, r²SCAN DFPT Γ-point phonons, permittivity and Born charges with their ground state (18 atoms, 100 k-points, further k-points of its own for the field's response): 76 s on 16 vCPUs (AMD EPYC).", "pydefect, finite-size charge corrections, 19 runs: 2 to 3 s each on 4 vCPUs, summing to 42 s.", "Its runs, timed or not, include those on the perfect crystal, and any on an element, but not those behind its hull of competing phases."]}}